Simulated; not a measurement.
{"series": "Capture at the levels of Ge_Y in bixbyite Y₂O₃", "what_changes": "the charge", "about": "These values are gathered from the members' own records, and the series may have further members that aren't given here. A pair of members is compared in the methods that have both. The methods disagree on it if two put it in opposite orders, each by more than any stated margin, and it's otherwise too close to tell if one is within that margin. Signs are counted likewise. A percentage is null where the mean size is within the margin. Agreement between methods doesn't show that they're right.", "quantities": [{"quantity": "the level above the valence band, in eV", "methods_and_checks": ["DFT, in supercells of 120 to 224 sites, with the screened hybrid HSE06, r²SCAN with 1/ε∞ of exact exchange (DD-r²SCAN), the middle-range hybrid HISS and plain r²SCAN. Each has its own band edges and its own curves, along the line between the two charges' minima. A small v is a vacancy. HSE06's levels passed their lab check, missing 55 measured ones, mostly in Si, Ge and GaN, by 0.13 eV on average (10% of the gap), while HISS's and r²SCAN's failed it. HSE06's differences within a host missed by 0.14 eV, nearly their own mean size, its only three in oxides were about 0.4 eV too shallow, and no gate oxide or silicon nitride was checked."], "members": [{"member": "(+1/0)", "note": "It lies on site 2 of Y's 2 kinds (6 O at a mean 2.28 Å in the crystal). 0 is never the stable charge. Its own record has further notes.", "HSE06": 4.26, "DD-r²SCAN": 5.02, "HISS": 5.0, "r²SCAN": 3.42}, {"member": "(0/-1)", "note": "It lies on site 1 of Y's 2 kinds (6 O at a mean 2.28 Å in the crystal). 0 is never the stable charge. Its own record has further notes.", "HSE06": 3.06, "DD-r²SCAN": 3.9, "HISS": 3.72, "r²SCAN": 2.4}, {"member": "(-2/-3)", "note": "It lies on site 2 of Y's 2 kinds (6 O at a mean 2.28 Å in the crystal).", "HSE06": 5.28, "DD-r²SCAN": 6.12, "HISS": 6.0, "r²SCAN": 4.54}], "agreement": {"margin": 0.03, "all methods": {"on_each_member's_sign": {"disagree": 0}, "on_each_pair's_order": {"disagree": 0}}, "DD-r²SCAN against HSE06": {"on_each_member's_sign": {"disagree": 0}, "on_each_pair's_order": {"disagree": 0}, "mean_difference": 0.813, "mean_absolute_difference_as_percent_of_the_mean_size": 19.4, "mean_absolute_difference_in_changes_between_members_as_percent_of_their_mean_size": 3.6}, "HISS against HSE06": {"on_each_member's_sign": {"disagree": 0}, "on_each_pair's_order": {"disagree": 0}, "mean_difference": 0.707, "mean_absolute_difference_as_percent_of_the_mean_size": 16.8, "mean_absolute_difference_in_changes_between_members_as_percent_of_their_mean_size": 3.6}, "r²SCAN against HSE06": {"on_each_member's_sign": {"disagree": 0}, "on_each_pair's_order": {"disagree": 0}, "mean_difference": -0.747, "mean_absolute_difference_as_percent_of_the_mean_size": 17.8, "mean_absolute_difference_in_changes_between_members_as_percent_of_their_mean_size": 8.1}}}, {"quantity": "the mean of the two charges' relaxation energies, in eV", "methods_and_checks": ["DFT, in supercells of 120 to 224 sites, with the screened hybrid HSE06, r²SCAN with 1/ε∞ of exact exchange (DD-r²SCAN), the middle-range hybrid HISS and plain r²SCAN. Each has its own band edges and its own curves, along the line between the two charges' minima. A small v is a vacancy. These missed their lab check: 20 in HSE06, mostly in GaN, were too large by 0.17 eV on average (53% of their mean), as an offset and not a factor, though changes within a host were good to 28%."], "members": [{"member": "(+1/0)", "note": "It lies on site 2 of Y's 2 kinds (6 O at a mean 2.28 Å in the crystal). 0 is never the stable charge. Its own record has further notes. HSE06's, DD-r²SCAN's, HISS's and r²SCAN's rest on an extended curve.", "HSE06": 2.12, "DD-r²SCAN": 2.38, "HISS": 2.42, "r²SCAN": 1.96}, {"member": "(0/-1)", "note": "It lies on site 1 of Y's 2 kinds (6 O at a mean 2.28 Å in the crystal). 0 is never the stable charge. Its own record has further notes.", "HSE06": 1.51, "DD-r²SCAN": 1.62, "HISS": 1.68, "r²SCAN": 1.37}, {"member": "(-2/-3)", "note": "It lies on site 2 of Y's 2 kinds (6 O at a mean 2.28 Å in the crystal).", "HSE06": 0.91, "DD-r²SCAN": 0.94, "HISS": 0.96, "r²SCAN": 0.85}], "agreement": {"margin": 0.03, "all methods": {"on_each_member's_sign": {"disagree": 0}, "on_each_pair's_order": {"disagree": 0}}, "DD-r²SCAN against HSE06": {"on_each_member's_sign": {"disagree": 0}, "on_each_pair's_order": {"disagree": 0}, "mean_difference": 0.133, "mean_absolute_difference_as_percent_of_the_mean_size": 8.8, "mean_absolute_difference_in_changes_between_members_as_percent_of_their_mean_size": 19.0}, "HISS against HSE06": {"on_each_member's_sign": {"disagree": 0}, "on_each_pair's_order": {"disagree": 0}, "mean_difference": 0.173, "mean_absolute_difference_as_percent_of_the_mean_size": 11.5, "mean_absolute_difference_in_changes_between_members_as_percent_of_their_mean_size": 20.7}, "r²SCAN against HSE06": {"on_each_member's_sign": {"disagree": 0}, "on_each_pair's_order": {"disagree": 0}, "mean_difference": -0.12, "mean_absolute_difference_as_percent_of_the_mean_size": 7.9, "mean_absolute_difference_in_changes_between_members_as_percent_of_their_mean_size": 8.3}}}, {"quantity": "the classical barrier to capturing an electron, in eV, where the level is in the gap and the curves give one under 2.5", "methods_and_checks": ["DFT, in supercells of 120 to 224 sites, with the screened hybrid HSE06, r²SCAN with 1/ε∞ of exact exchange (DD-r²SCAN), the middle-range hybrid HISS and plain r²SCAN. Each has its own band edges and its own curves, along the line between the two charges' minima. A small v is a vacancy. These missed their lab check: half of 16 in HSE06 were 0.12 to 2.3 eV where the measured activation energy is under 0.09, so a high one doesn't show that the real capture is slow."], "members": [{"member": "(+1/0)", "note": "It lies on site 2 of Y's 2 kinds (6 O at a mean 2.28 Å in the crystal). 0 is never the stable charge. Its own record has further notes. HSE06's, DD-r²SCAN's and r²SCAN's rest on an extended curve.", "HSE06": 0.05, "DD-r²SCAN": 0.02, "r²SCAN": 0.05}, {"member": "(0/-1)", "note": "It lies on site 1 of Y's 2 kinds (6 O at a mean 2.28 Å in the crystal). 0 is never the stable charge. Its own record has further notes."}, {"member": "(-2/-3)", "note": "It lies on site 2 of Y's 2 kinds (6 O at a mean 2.28 Å in the crystal).", "HSE06": 0.08, "DD-r²SCAN": 0.02, "HISS": 0.08}]}, {"quantity": "the classical barrier to capturing a hole, in eV, where the level is in the gap and the curves give one under 2.5", "methods_and_checks": ["DFT, in supercells of 120 to 224 sites, with the screened hybrid HSE06, r²SCAN with 1/ε∞ of exact exchange (DD-r²SCAN), the middle-range hybrid HISS and plain r²SCAN. Each has its own band edges and its own curves, along the line between the two charges' minima. A small v is a vacancy. These missed their lab check: half of 16 in HSE06 were 0.12 to 2.3 eV where the measured activation energy is under 0.09, so a high one doesn't show that the real capture is slow."], "members": [{"member": "(+1/0)", "note": "It lies on site 2 of Y's 2 kinds (6 O at a mean 2.28 Å in the crystal). 0 is never the stable charge. Its own record has further notes. HSE06's is not found, as the level stops moving."}, {"member": "(0/-1)", "note": "It lies on site 1 of Y's 2 kinds (6 O at a mean 2.28 Å in the crystal). 0 is never the stable charge. Its own record has further notes. HSE06's is not found, as the level stops moving."}, {"member": "(-2/-3)", "note": "It lies on site 2 of Y's 2 kinds (6 O at a mean 2.28 Å in the crystal). HSE06's is over 2.5."}]}]}